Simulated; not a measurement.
{"formula": "Zr8CoNi2", "space_group": "I4/mmm", "property": "Bader charges", "method": {"name": "r²SCAN, with Bader's analysis of an all-electron density by linearised augmented plane waves (LAPW), on the structure that was relaxed by PAW", "program": "The DFT code, after a first analysis in the DFT code", "known_error": "LAPW is used since a first analysis by PAW showed a very flat density between the atoms. There a small change of the density can create, remove or multiply the electrons outside the atoms, and the DFT code warns that even a small error or strain can change an atom's charge by over 1 e. We give no figure for LAPW's own error, and these values are for one functional, one volume and one k-mesh, and for its default basis. A larger basis can still change or remove a faint maximum."}, "notes": ["Sites are numbered by element in the order of the structure's list, and are given only where an element's atoms differ by 0.05 e or more.", "A range is over the atoms of one site, which the magnetic order or its distortion makes unlike.", "A Bader charge is not an oxidation state: in a salt it's usually smaller, and in an alloy it also counts how the atoms share the space.", "Our own script averages the atoms' charges, and gives any maximum of the density on a bond between two like atoms of a non-metal or metalloid to those atoms.", "Electrons between the atoms, as in an electride, count as an atom's unless the density has a maximum there.", "The remaining notes are on the crystal's structure and ground state.", "r²SCAN puts the magnetic metals Cr, Fe and Co too low in energy beside many of their compounds, so one that has been made can seem unstable, most of all where that element is among its competing phases.", "r²SCAN can give a metal moments that are too large, or that the real one lacks, and can choose the wrong order."], "values": {"mean_charges_e": {"Zr": 0.63, "Co": -1.97, "Ni": -1.41}, "charges_of_unlike_sites_e": {"Zr1": 0.79, "Zr2": 0.76, "Zr3": {"from": 0.41, "to": 0.55}}, "mean_basin_volumes_Å3": {"Zr": 19.3, "Co": 24.1, "Ni": 19.2}, "electrons_outside_the_atoms_per_formula_unit": 0.23}, "structure": {"cell": {"a": 4.534, "c": 21.24}, "sites": [["Zr", "4e", 0, 0, 0.1722], ["Zr", "4e", 0, 0, 0.3244], ["Zr", "8g", 0, 0.5, 0.0728], ["Co", "2a", 0, 0, 0], ["Ni", "4d", 0, 0.5, 0.25]], "relaxed_in": "r²SCAN", "starting_structure": "a calculated one from the Alexandria database"}, "ground_state": {"method": "r²SCAN", "program": "dft", "energy_above_hull_meV_per_atom": 114, "magnetic_order": "antiferromagnetic"}, "notes_on_the_results": {"notes": ["The density has maxima away from the nuclei, whose 0.23 electrons per formula unit belong to no atom.", "Those maxima are faint: on the way to a nearby nucleus the density falls by at most 0.0066%. The charges of a formula unit's atoms add up to the electrons outside the atoms, and so depend on them too.", "A run by PAW on the same build, with a cutoff of 700 eV, has 0.23 electrons per formula unit outside the atoms, and the same charges within 0.01 e.", "The LAPW run was spin-polarised, and its cell of 22 atoms ended with an absolute magnetisation of 5.57 μB, for the first analysis's 5.15."]}, "run_times": {"this_property": ["r²SCAN single point with Bader charges (22 atoms, 288 k-points, spin-polarised): 2.7 min on 16 vCPUs (Intel Xeon).", "r²SCAN all-electron LAPW single point with Bader charges (22 atoms, 288 k-points, spin-polarised): 36 min on 16 vCPUs (Intel Xeon).", "r²SCAN single point with Bader charges (22 atoms, 288 k-points, spin-polarised, 700 eV cutoff): 2.8 min on 16 vCPUs (Intel Xeon).", "Together these used 11 vCPU-hours."]}}